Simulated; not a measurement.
{"formula": "CaGa4O7", "space_group": "C2/c", "property": "point defect", "of": {"defect": "La on Ca's site"}, "method": {"name": "r²SCAN supercell at one k-point, searched from several starting structures in PBEsol, corrected for its size, and set against HSE06's band edges", "program": "VASP 6.6.1, with our DFT code for the band edges and the permittivity, and pydefect 0.10.1 for the correction"}, "notes": ["Charges from +1 to −1 were calculated, in a supercell of 96 atoms whose images lie 10.7 Å apart. There, at one mean-value k-point, away from Γ, VASP relaxed ten defect structures with PBEsol, and then, with r²SCAN, the best at each charge that the defect held. A relaxation stops, often at its first step in the second functional, once it is predicted to gain under 4 meV more in the first or 8 meV in the second, and that gain is counted. One that runs out of steps may have up to 50 meV left. The size correction (after Kumagai and Oba) uses a static permittivity of 7.0 to 15.1 by axis.", "Only the nearest neighbours are listed, so longer bonds may be left out.", "The remaining notes are on the crystal's structure and ground state.", "The gap in r²SCAN is typically 20 to 30% too narrow, by our tests."], "caution": "Some of these results are doubtful; see the notes after them.", "structure": {"cell": {"a": 13.113, "b": 9.119, "c": 5.617, "beta": 104.78}, "sites": [["Ca", "4e", 0, 0.2066, 0.25], ["Ga", "8f", 0.121, 0.4365, 0.7447], ["Ga", "8f", 0.16, 0.0852, 0.8134], ["O", "4e", 0, 0.464, 0.25], ["O", "8f", 0.1136, 0.25, 0.6355], ["O", "8f", 0.1141, 0.0659, 0.0935], ["O", "8f", 0.1929, 0.4384, 0.0801]], "relaxed_in": "r²SCAN", "starting_structure": "a measured one from the Crystallography Open Database"}, "values": {"stable_charges": null, "transition_levels": null, "formation_energy_with_fermi_level_at_valence_band_top_eV": null, "formation_energy_with_fermi_level_in_mid_gap_eV": null}, "ground_state": {"method": "r²SCAN", "program": "our DFT code", "energy_above_hull_meV_per_atom": 0, "magnetic_order": "none"}, "notes_on_the_results": {"notes": ["The band edges are HSE06's, by our DFT code, 4.5 eV apart. Aligned by the mean electrostatic potential, HSE06's valence-band top lies 0.79 eV below r²SCAN's, and its conduction-band bottom 0.38 eV above r²SCAN's, whose gap is 3.30 eV with the supercell's settings. Unless it is said below, a deep level stays put while those edges move, so its depth changes by that edge's shift.", "The defect's levels aren't settled, since at a charge of −1 the whole cell rearranged. Started from the same rearrangement, the perfect supercell gains nothing that matters in PBEsol, so the rearrangement is the defect's own, and reaches too far for this cell.", "The study goes on without counting those runs of the defect, so none of the numbers below is settled. That leaves no calculated state at a charge of −1, though one there may be stable. It may lie far lower, so any formation energy below may be far too high, and any charge beyond those that were calculated is a guess. As the Fermi level rises through the gap, the defect's charge goes from +1 to 0. (+1/0) is shallow: no deeper state of its electron was found, and a hydrogen-like model with a calculated band mass of 0.37 free-electron masses binds it by roughly 0.056 eV.", "At a charge of +1, it has 5 O at 2.33 to 2.44 Å, where Ca had 5 O at 2.31 to 2.35 Å.", "Formation energy, not settled: −1.06 eV with the Fermi level in mid-gap (−3.29 eV at the valence-band top and 1.13 eV at the conduction-band bottom), under the conditions of growth that favour the defect most, with chemical potentials, counted from the elements at 0 K, of −4.59 eV for La and −3.44 eV for Ca, in equilibrium with solid Ga₂O₃ from the Materials Project, solid GaO from our own calculations and solid CaLaGa₃O₇ (structure by analogy). Where the energy is below zero, the defect would form until it had moved the Fermi level.", "At a charge of −1 at least one starting structure didn't settle, or rearranged the whole cell, and is left out. Where La has a partly filled d or f shell, its levels are less sure, since r²SCAN misplaces such a shell. At a charge of −1 the extra electrons spread widely from each of the search's usual starting structures that settled in PBEsol, whose conduction band lies too low. So four distorted starting structures were relaxed again at a k-point where that band lies 0.74 eV higher. The lowest structure that kept those electrons localised is the best at that charge back at the usual k-point, but its distortion reaches too far for this cell. A DX centre isn't ruled out.", "These further numbers aren't settled. A state at a charge of −1 isn't counted, since the whole cell rearranged. If it is counted, then by r²SCAN's own states, at +1 and −1, (+1/−1) lies 0.02 eV below the conduction-band bottom."], "on_the_method": {"known_error": "Twenty donors' levels were 0.15 eV from measured ones on average, but the seven deeper than 0.1 eV were 0.4 off and the worst 1.4; formation energies were 0.5 eV off for Schottky and Frenkel pairs, nearly all in halides, and a like calculation of neutral oxygen vacancies was 0.8 eV off."}}, "run_times": {"this_property": ["Our DFT code, r²SCAN single point (24 atoms, 32 k-points): 11 s on 4 vCPUs (Intel Xeon 6975P-C).", "Our DFT code, HSE06 single point with band energies (24 atoms, 24 k-points, bands at 1 k-point): 82 s on 16 vCPUs (AMD EPYC).", "Our DFT code, r²SCAN single point with band energies (24 atoms, 60 k-points, bands at 4 k-points): 18 s on 4 vCPUs (Intel Xeon 6975P-C).", "Our DFT code, r²SCAN DFPT Γ-point phonons, permittivity and Born charges with their ground state (24 atoms, 32 k-points, further k-points of its own for the field's response): 77 s on 16 vCPUs (AMD EPYC).", "pydefect, finite-size charge corrections, 11 runs: 2 to 3 s each on 4 vCPUs (AMD EPYC), summing to 24 s.", "Its runs, timed or not, include those on the perfect crystal, and any on an element, but not those behind its hull of competing phases."]}}